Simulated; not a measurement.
{"formula": "BaSbO2I", "space_group": "Cmcm", "property": "refractive index and optical absorption", "method": {"name": "r²SCAN+rVV10 by independent particles, moved to HSE06's gap, without excitons, local fields, phonons or spin–orbit coupling", "program": "dft", "known_error": "In our tests on 54 crystals with direct gaps over 1.2 eV, it missed the refractive index measured below the gap by 3% on average, while Abbe numbers were about a quarter too high, and absorption near the edge was often only half the measured."}, "notes": ["If p, d or f levels of Sb and I form a band edge, spin–orbit coupling mixes them, which can brighten a weak or forbidden transition, though not one that parity forbids, and can shrink the spread between polarisations.", "The onsets share the error of HSE06's gap. In our tests on 31 oxides and halides of Zn, Cd, Ga, In, Ge, Sn or Sb, HSE06's gap was nearly always narrower than the measured one, by 0.55 eV on average.", "Coordinates of k are in the reciprocal axes of the conventional cell.", "The remaining notes are on the crystal's structure and ground state.", "The gap in r²SCAN+rVV10 is typically 20 to 30% too narrow, by our tests."], "structure": {"cell": {"a": 6.032, "b": 14.195, "c": 5.642}, "sites": [["Ba", "4c", 0, 0.1075, 0.25], ["Sb", "4c", 0, 0.4369, 0.25], ["O", "8e", 0.2875, 0, 0], ["I", "4c", 0, 0.75, 0.25]], "relaxed_in": "r²SCAN+rVV10", "starting_structure": "a calculated one, made by putting other elements into a structure from the Materials Project or the Crystallography Open Database and relaxing it with the learned potential PET-OMat"}, "values": {"refractive_index_at_long_wavelengths": 2.09, "electronic_permittivity": 4.37, "refractive_index_at_589_nm": 2.16, "refractive_index_at_589_nm_by_polarisation": {"along a": 2.16, "along b": 2.11, "along c": 2.21}, "birefringence_at_long_wavelengths": 0.093, "birefringence_at_589_nm": 0.098, "abbe_number": 23, "onset_of_direct_absorption_at_1_per_μm_eV": 4.22, "onset_above_band_gap_eV": 0.65, "onset_of_direct_absorption_at_10_per_μm_eV": 4.76, "direct_absorption_at_589_nm_per_μm": 0, "efficiency_of_an_ideal_solar_cell_0.5_μm_thick_by_direct_absorption_percent": 0.1}, "ground_state": {"method": "r²SCAN+rVV10", "program": "dft", "energy_above_hull_meV_per_atom": 0, "magnetic_order": "none"}, "notes_on_the_results": {"notes": ["Every transition is moved up by 0.62 eV, which makes the least direct gap 3.70 eV, as in HSE06. The band gap in HSE06 is 3.58 eV, and without phonons nothing is absorbed between the two.", "The transition across r²SCAN+rVV10's least direct gap, at a point near k = (0.34, 0, 0), is forbidden or nearly so: its Kane energy 2|p|²/m is under 0.01 eV. The first transition at that point whose mean Kane energy is 1 eV or more lies 0.94 eV higher.", "Direct absorption that is under 1 per μm, but can still matter in a thick piece, begins at the least direct gap of 3.70 eV.", "Some polarisation reaches 1 per μm at 4.12 eV, and at 4.44 eV all of them do, a spread of 0.32 eV. By axis, it is first reached at 4.44 eV along a, 4.12 eV along b and 4.17 eV along c.", "Up to 11 eV, the mean ε₂, smoothed by 0.1 eV, has a peak of 7.2 at 7.0 eV."]}, "run_times": {"this_property": ["HSE06 single point with band energies (10 atoms, 36 k-points, bands at 3 k-points): 17 s on 16 vCPUs (AMD EPYC).", "r²SCAN+rVV10 single point with independent-particle optics (10 atoms, 80 k-points, 40-point k-mesh for the optics, 109 bands, k·p interpolation between the k-points): 47 s on 4 vCPUs (AMD EPYC).", "r²SCAN+rVV10 single point with independent-particle optics (10 atoms, 80 k-points, 1 k-point for the optics, 31 empty bands): 26 s on 4 vCPUs (Intel Xeon).", "Together these used 9.4 vCPU-minutes."]}}